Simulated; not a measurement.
{"formula": "Rh6Ga5Ge", "space_group": "Cmmm", "property": "relaxed structure and formation energy", "method": {"name": "r²SCAN", "program": "our DFT code", "known_error": "On alloys and other crystals with few anions or none in our tests, it missed measured formation enthalpies by 0.05 eV per atom and volumes by 1.5% on average. Its competing phases and elements may have used any of our builds. Put on one zero, their energies agreed within 0.13 meV per atom in nine of ten, but about one magnetic run in fifty ended in another state."}, "notes": ["A learned potential took the relaxation's first steps, and DFT finished it. No distortion of lower symmetry was looked for, except any that an order of spins or orbitals brings, so the crystal may be unstable against one.", "The hull is built from a list of measured and predicted phases of these elements, in the same method. Most of those were relaxed by a learned potential and then loosely by DFT, which in a few left the potential's cell as it was.", "In our tests the cohesive energies of 22 transition metals missed by 0.4 eV per atom on average, and a compound carries its elements' errors in proportion.", "The states at the Fermi level are averaged over about 0.1 eV.", "A label such as Rh1 counts that element's sites, in the structure's order.", "The formation energy is relative to fcc Rh, α-Ga and diamond Ge.", "Our list of phases has no other structure of this formula, so none was compared."], "structure": {"cell": {"a": 4.149, "b": 12.461, "c": 6.339}, "sites": [["Rh", "4k", 0, 0, 0.2553], ["Rh", "8n", 0, 0.3347, 0.2505], ["Ga", "2b", 0.5, 0, 0], ["Ga", "4i", 0, 0.1663, 0], ["Ga", "4j", 0, 0.1698, 0.5], ["Ge", "2c", 0.5, 0, 0.5]], "relaxed_in": "r²SCAN", "before_relaxation": {"source": "a calculated one from the Alexandria database", "space_group": "Cmmm", "cell": {"a": 4.212, "b": 12.662, "c": 6.361}, "sites": [["Rh", "4k", 0, 0, 0.254], ["Rh", "8n", 0, 0.3344, 0.2502], ["Ga", "2b", 0.5, 0, 0], ["Ga", "4i", 0, 0.1664, 0], ["Ga", "4j", 0, 0.1694, 0.5], ["Ge", "2c", 0.5, 0, 0.5]]}}, "values": {"formation_energy_eV_per_atom": -0.645, "energy_above_hull_meV_per_atom": 54, "cohesive_energy_eV_per_atom": 4.87, "band_gap_eV": 0.0, "states_at_fermi_level_per_eV_per_atom": 0.36, "unenhanced_sommerfeld_coefficient_mJ_per_K2_per_mol_of_atoms": 0.85, "density_g_per_cm3": 10.53, "volume_Å3_per_atom": 13.65, "magnetic_order": "none", "dimensions_of_bonding": 3, "is_polar": false, "nearest_neighbours_Å": {"Rh–Ga": 2.59, "Rh–Ge": 2.59}, "neighbours": {"Rh1": "2 Ge at 2.59 Å, 6 Ga (2 at 2.62 and 4 at 2.63 Å) and 5 Rh (4 at 2.92 and 1 at 3.10 Å)", "Rh2": "7 Ga at 2.59 to 2.63 Å, 1 Ge at 2.60 Å and 4 Rh (2 at 2.92 and 2 at 2.96 Å)", "Ga1": "8 Rh (4 at 2.60 and 4 at 2.63 Å) and 4 Ga at 2.93 Å", "Ga2": "8 Rh (4 at 2.61 and 4 at 2.63 Å) and 4 Ga (2 at 2.93 and 2 at 2.94 Å)", "Ga3": "8 Rh (2 at 2.59, 4 at 2.61 and 2 at 2.62 Å), 2 Ga at 2.88 Å and 2 Ge at 2.96 Å", "Ge": "8 Rh (4 at 2.59 and 4 at 2.60 Å) and 4 Ga at 2.96 Å"}, "lowest_mixture_of_other_formulas": [{"formula": "RhGa", "space_group": "Pm-3m", "share_of_atoms": 0.833, "formation_energy_eV_per_atom": -0.727, "structure_is_from": "the Materials Project"}, {"formula": "RhGe", "space_group": "Pnma", "share_of_atoms": 0.167, "formation_energy_eV_per_atom": -0.558, "structure_is_from": "the Materials Project"}], "energy_above_that_mixture_meV_per_atom": 54}, "repeats": [{"of": "relaxation and ground state", "report": ["VASP relaxed Rh₆Ga₅Ge again in r²SCAN, from our DFT code's structure but with its own starting spins, with VASP's own PAW files and energies of the elements. Our DFT code's values are in brackets.", "It has space group Cmmm, with a = 4.150 Å (4.149 Å), b = 12.481 Å (12.461 Å), c = 6.337 Å (6.339 Å), and no atom shifted by more than 0.002 Å within the cell.", "Formation energy: −0.640 eV per atom (−0.645).", "Volume: 13.68 Å³ per atom (13.65).", "Gap: 0.00 eV (0.00)."], "run_times": {"this_calculation": ["The learned potential PET-OMat, finite-difference Hessian to precondition DFT's relaxation, 2 runs (12 atoms): 14 s each on 4 vCPUs (AMD EPYC)."]}}], "notes_on_the_results": {"notes": ["No lower state came from starting with parallel spins."]}, "run_times": {"relaxation_and_ground_state": ["The learned potential PET-MAD, first guess at the structure, which DFT may not use (12 atoms): 9 s on 4 vCPUs (Intel Xeon).", "Our DFT code, r²SCAN single point, 5 runs (12 atoms): from 17 s (192 k-points, light settings) to 34 s (540 k-points) on 4 vCPUs (Intel Xeon), summing to 2.3 min.", "Our DFT code, r²SCAN relaxation (12 atoms, 216 k-points, 5 steps): 9 s on 16 vCPUs (AMD EPYC).", "Our DFT code, r²SCAN single point with band energies (12 atoms, 288 k-points, bands at 220 k-points): 27 s on 16 vCPUs (Intel Xeon).", "Together these used 20 vCPU-minutes."]}}